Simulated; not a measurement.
{"property": "XPS core-level shifts at a defect", "host": "orthorhombic Si₂N₂O", "formula": "Si2N2O", "space_group": "Cmc2_1", "defect": "O on a site of N next to O on a site of N", "symbol": "O_N–O_N(-2)", "charge": -2, "series": ["Core-level shifts of the host's atoms around native defects in orthorhombic Si₂N₂O"], "method": "Every value is calculated by DFT, and not measured, in the plane-wave PAW program VASP 6.6.1. The cell has 160 sites, on a lattice from r²SCAN in our DFT code, with one mean-value k-point, a cutoff of 410 eV and the PAW files N, O and Si_GW. The start is the lowest state of this charge in an earlier search of many sites, shapes and spins, in r²SCAN and HSE06. Its relaxation is in the meta-GGA r²SCAN, as a closed shell. That state's bonds, charges and core levels are used to choose at most three atoms, within 5.5 Å of the defect. On that structure, r²SCAN, the screened hybrid HSE06 and the GGA PBEsol give each one's binding energy as the difference of two total energies (ΔSCF), without and with a whole core hole. Its electron leaves the cell, the valence electrons relax, and the atoms and the other core electrons are held. The hole has no spin, and there is no spin–orbit coupling. Such an energy holds a constant of the PAW file, so only its shift is given, from a reference in the same supercell. Our own code aligns each cell with the perfect one by its far atoms' core levels, and takes out the potential of a charged defect's images, as Kumagai and Oba's point charges (Phys. Rev. B 89, 195205) in the crystal's calculated static permittivity. Bader charges are from critic2, with the smooth valence density summed in the whole density's basins, so they can differ from all-electron ones. The warm-ups start from neutral atoms' density, which in a charged cell draws a harmless warning from VASP's mixer (BRMIX).", "definitions": "A positive shift is to a higher binding energy. It's that between two peaks of one sample, with one Fermi level, in the limit of few defects. A defect that moves the Fermi level also moves all the peaks together, which isn't counted. A charged defect's own potential is counted, with no screening by free carriers or by a nearby defect of the other sign. The initial-state part is from the Kohn–Sham core level in the ground state, and the screening part is the rest, which is negative where the electrons screen the hole better than at the reference. The final state is the one that an SCF with a closed shell reached, and there are no satellites, widths or intensities. Few atoms lie beside a dilute defect, so a shift doesn't show that its peak could be seen. A small v is a vacancy.", "lab_check": "This method missed its lab check, whose mark was a mean miss of 25%. On 36 shifts of a host's atom with one or two known bonds changed, r²SCAN's mean miss was 0.63 eV, or 56% of the measured shifts' mean size (59% in HSE06 and 52% in PBEsol). Of the 34 that were measured at 0.3 eV or more, it gave 33 the right sign and 1 almost no shift, but it gave the smaller shift of Si–H in silicon the wrong sign. All are lines of O, C, Si, Ge or As, so no metal's line was checked, and none was measured at a lone defect in a bulk crystal. They are of the same bond at a surface, at an interface or in a film, where its strain, screening and charge differ. Our shift was too large in 13 of the 14 where our defect was charged (mostly O–H), and too small in 15 of the 22 where it was neutral. On 6 shifts between two forms of a guest, mostly in heavily doped or implanted samples, r²SCAN's mean miss was 2.55 eV (89%), with every sign right. Most of that miss is from two shifts in SiO₂ between forms of opposite charge, which it made about 2.5 times too large.", "known_error": "In our tests in r²SCAN, a cell about twice as large moved 35 shifts at 16 charged defects by a mean 0.02 eV (1.5% of their mean size) and at most 0.08, and 12 shifts at 6 neutral ones by a mean 0.04 eV (6%) and at most 0.15, at a deep defect in silicon. A cutoff of 600 eV with harder PAW files for the light elements moved 20 shifts by a mean 0.01 eV (0.7%). Like atoms' core levels in the perfect cells differ by up to 0.04 eV, and mostly by under 0.01, so a shift of under 0.1 eV means little. Searching 61 defects again, with three times the random moves, found a lower state at 7 of their 183 stable charges (4%).", "notes": ["Any electrons in the empty site are counted in its neighbours' Bader charges, and can be shared out unevenly among like atoms, so only their sum is reliable.", "In our tests on a few gas molecules, the frozen core of this PAW file for Si made Si 2p shifts about 10% larger than all-electron ΔSCF's in PySCF with bonds to F or Cl, and about 20% with bonds to O."], "lines": [{"line": "O 1s", "atom": "O1", "which": "part of the defect itself, on no site of O's own or sharing one", "neighbours_in_r²SCAN": "2 Si at 1.63 to 1.74 Å", "Bader_charge_in_r²SCAN_e": -1.6, "against": "the line of O in the perfect crystal", "shift_eV": {"r²SCAN": -2.83, "HSE06": -2.8, "PBEsol": -2.67}, "agreement_between_methods": "The three methods agree on the sign. They span 0.16 eV, or 6% of their mean size.", "parts_in_r²SCAN_eV": {"initial_state": -2.43, "screening": -0.4}, "alignment_and_images_included_in_r²SCAN_eV": -1.04, "reference_sites_in_r²SCAN": [{"neighbours": "2 Si at 1.63 Å", "Bader_charge_e": -1.64}]}, {"line": "Si 2p", "atom": "Si4", "which": "the Si whose bonds the defect changes most, or one of several such, which is on or near a site of its own, 1.4 Å from the nearest part of the defect", "neighbours_in_r²SCAN": "2 O at 1.63 to 1.67 Å, 1 N at 1.74 Å and 1 Si at 2.25 Å", "Bader_charge_in_r²SCAN_e": 1.96, "against": "the line of Si in the perfect crystal", "shift_eV": {"r²SCAN": -2.63, "HSE06": -2.59, "PBEsol": -2.5}, "agreement_between_methods": "The three methods agree on the sign. They span 0.13 eV, or 5% of their mean size.", "parts_in_r²SCAN_eV": {"initial_state": -2.29, "screening": -0.34}, "alignment_and_images_included_in_r²SCAN_eV": -1.04, "reference_sites_in_r²SCAN": [{"neighbours": "1 O at 1.63 Å and 3 N at 1.72 to 1.73 Å", "Bader_charge_e": 3.13}]}, {"line": "Si 2p", "atom": "Si6", "which": "of the Si at and around the defect, the one with the largest initial-state shift, which is on or near a site of its own, 1.7 Å from the nearest part of the defect", "neighbours_in_r²SCAN": "1 O at 1.67 Å and 2 N at 1.78 to 1.82 Å", "Bader_charge_in_r²SCAN_e": 1.92, "against": "the line of Si in the perfect crystal", "shift_eV": {"r²SCAN": -3.0, "HSE06": -2.97, "PBEsol": -2.82}, "agreement_between_methods": "The three methods agree on the sign. They span 0.18 eV, or 6% of their mean size.", "parts_in_r²SCAN_eV": {"initial_state": -2.48, "screening": -0.52}, "alignment_and_images_included_in_r²SCAN_eV": -1.01, "reference_sites_in_r²SCAN": [{"neighbours": "1 O at 1.63 Å and 3 N at 1.72 to 1.73 Å", "Bader_charge_e": 3.13}]}], "structure_in_r²SCAN": {"shape": "One O lies between the sites, with 2 Si at 1.63 to 1.74 Å. One O lies 0.71 Å from a 3-fold site of N, with 2 Si at 1.61 to 1.73 Å. A 3-fold site of N is empty, 1.69 Å from the O and 3.44 Å from the O. Those two atoms are 2.27 Å apart. Of the host's other atoms, these have drawn together: Si–Si from 2.96 to 2.25 Å.", "largest_force_eV_per_Å": 0.03, "triplet_above_the_closed_shell_at_this_structure_and_k_point_eV": 2.45, "nearest_and_most_shifted_atoms": {"columns": "atom, x, y and z (Å from the defect's middle), Bader charge (e), and initial-state shift (eV; N 1s, O 1s and Si 2p) from its own site in the perfect crystal, or for one of the defect's own atoms from its reference", "rows": ["O1 -0.660 -0.149 0.104 -1.60 -2.43", "O2 0.838 -0.620 -1.539 -1.62 -1.75", "Si3 -0.395 0.709 2.824 +2.51 -2.04", "Si4 0.574 -0.417 1.130 +1.96 -2.29", "Si5 0.879 -2.194 -1.870 +3.14 -1.15", "Si6 -0.660 2.298 0.868 +1.92 -2.48", "Si7 -0.475 0.504 -1.493 +3.18 -1.21", "O8 -2.114 0.268 -1.731 -1.63 -1.82", "N9 -0.158 0.765 -3.339 -2.27 -1.78", "N10 0.443 -2.076 -3.523 -2.31 -1.35", "N11 -0.148 2.115 -0.865 -2.28 -1.74", "O12 -2.007 0.331 3.160 -1.64 -1.41", "O13 2.411 -2.657 -1.598 -1.64 -0.97", "Si14 0.741 -0.464 -4.109 +3.12 -1.19", "O15 2.192 -0.105 0.836 -1.64 -1.08", "N16 0.483 -2.110 1.515 -2.31 -1.50", "N17 0.335 -0.666 3.951 -2.28 -2.01"]}, "primitive_cell_Å": ["0.0000 0.0000 4.8559", "4.4423 2.7505 0.0000", "-4.4423 2.7505 0.0000"], "supercell_matrix": [[-2, 2, 1], [-2, -2, -1], [0, -2, 1]], "nearest_image_Å": 13.5}, "run_times": ["r²SCAN relaxation in VASP, with core levels and a triplet's single point (160 atoms): 1,011 s on 16 vCPUs (AMD EPYC).", "r²SCAN relaxation of the perfect cell in VASP, with core levels (160 atoms): 292 s on 16 vCPUs (AMD EPYC).", "r²SCAN single point in VASP, and its Bader charges in critic2, 2 runs (160 atoms): 308 to 393 s each on 16 vCPUs (AMD EPYC).", "r²SCAN single points without a core hole and with each, in VASP, from a semilocal warm-up, 3 runs (160 atoms): 330 to 1,102 s each on 16 vCPUs (AMD EPYC).", "HSE06 single point without a core hole, in VASP, from a semilocal warm-up, 2 runs (160 atoms): 838 to 1,031 s each on 16 vCPUs (AMD EPYC).", "HSE06 single point with a core hole, in VASP, from a semilocal warm-up, 5 runs (160 atoms): 564 to 1,047 s each on 16 vCPUs (AMD EPYC, Intel Xeon).", "PBEsol single points without a core hole and with each, in VASP, from a semilocal warm-up, 3 runs (160 atoms): 157 to 372 s each on 16 vCPUs (AMD EPYC).", "PBEsol single point without a core hole, in VASP, from a semilocal warm-up (160 atoms): 70 s on 16 vCPUs (AMD EPYC)."]}